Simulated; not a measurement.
{"material": "amorphous B₆₉Ca₃₁ oxide", "nominal_atomic_percent": {"B": 29.42, "Ca": 13.22, "O": 57.36}, "how_its_cells_were_made": "The learned potential PET-MAD-S 1.6 cooled 6 melts of about 102 atoms (starting temperature 2600 to 3100 K) at 70 to 86 K/ps, with its pressure corrected to DFT's, to 45% of their starting temperature, and then to 300 K in a few ps. VASP, in r²SCAN+rVV10 without spin, then relaxed each glass's atoms and volume at 0 K. Springs kept the hot anions from pairing. So fast a quench leaves more disorder than a real glass has, and the composition may really crystallise or unmix.", "cell": "Number 3 of 6. One cell's values scatter about the glass's.", "atoms_in_the_cell": {"B": 30, "Ca": 13, "O": 58}, "structure": {"method": "A learned potential's quench, last relaxed in r²SCAN+rVV10 by our DFT code.", "cubic_cell_side_angstrom": 10.495, "positions_angstrom": {"B": [[1.55, 6.67, 3.93], [3.61, 2.97, 5.6], [0.63, 7.96, 0.89], [7.58, 8.26, 5.91], [8.33, 2.3, 8.56], [3.18, 0.65, 1.72], [9.4, 6.95, 7.14], [7.5, 1.17, 0.16], [5.05, 4.39, 4.42], [6.25, 8.01, 9.41], [4.56, 3.34, 7.96], [1.75, 1.63, 6.72], [1.13, 1.61, 9.08], [8.77, 4.56, 7.6], [9.69, 0.74, 4.15], [9.02, 2.89, 3.49], [5.85, 1.97, 9.22], [4.33, 4.79, 0.77], [6.78, 7.72, 1.29], [2.42, 6.34, 0.15], [8.91, 6.71, 0.66], [4.85, 0.11, 3.51], [6.02, 9.31, 7.39], [4.62, 10.45, 5.89], [3.83, 8.35, 6.74], [3.72, 6.49, 4.81], [6.95, 0.17, 2.31], [2.49, 3.18, 1.17], [6.41, 8.6, 3.54], [10.06, 5.15, 3.94]], "Ca": [[1.69, 6.78, 7.72], [7.29, 4.94, 2.54], [1.5, 3.04, 3.61], [10.42, 0.82, 0.9], [6.06, 6.03, 6.8], [1.63, 9.95, 4.46], [9.77, 10.18, 7.29], [3.97, 8.19, 1.77], [6.79, 4.76, 9.59], [3.36, 10.4, 8.98], [0.01, 4.47, 10.42], [9.33, 8.29, 3.28], [7.02, 2.24, 5.96]], "O": [[4.54, 2.97, 6.59], [6.17, 1.25, 10.32], [0.27, 1.09, 3.34], [9.19, 5.98, 3.43], [4.81, 4.59, 8.28], [8.53, 1.61, 9.88], [7.86, 0.57, 1.34], [2.43, 1.83, 1.62], [8.67, 1.72, 4.24], [8.14, 7.78, 1.07], [8.26, 7.13, 6.36], [7.36, 9.54, 2.96], [1.12, 0.55, 6.34], [10.27, 6.9, 0.53], [0.93, 5.45, 4.21], [6.68, 6.88, 8.87], [5.03, 0.72, 4.84], [7.06, 8.02, 4.68], [4.56, 2.23, 8.86], [9.84, 3.79, 4.24], [2.38, 2.38, 5.68], [1.82, 5.72, 9.65], [3.45, 10.29, 0.74], [7.71, 4.46, 6.81], [8.96, 3.68, 8.68], [5.09, 9.14, 3.59], [5.27, 8.19, 6.81], [6.24, 3.86, 4.29], [3.59, 9.55, 5.82], [6.81, 2.6, 8.5], [2.95, 6.54, 3.68], [6.07, 9.23, 8.83], [4.9, 5.75, 4.75], [1.9, 2.13, 7.98], [1.97, 7.59, 0.7], [5.32, 0.09, 7.08], [10.28, 7.92, 7.37], [3.44, 0.29, 3.07], [3.64, 6.02, 0.73], [9.67, 5.65, 7.61], [0.23, 9.09, 1.45], [3.32, 7.06, 5.98], [5.9, 8.04, 0.32], [8.43, 5.49, 0.48], [3.13, 8.43, 7.94], [1.53, 4.0, 1.63], [8.67, 3.16, 2.26], [6.29, 7.41, 2.53], [9.63, 10.04, 4.77], [0.93, 0.27, 9.18], [0.98, 7.84, 3.93], [5.65, 4.83, 0.99], [7.38, 9.32, 6.75], [3.83, 3.66, 4.43], [5.77, 0.74, 2.57], [8.69, 1.61, 7.43], [3.68, 3.59, 0.64], [0.77, 2.47, 10.03]]}}, "density": {"method": "The volume that VASP's r²SCAN+rVV10 gave after the learned potential's quench.", "known_error": "It was 4% from the measured density (root mean square) in 45 oxide glasses and dense films.", "g_per_cm3": 2.55}, "thermal_conductivity": {"method": "Calculated by the harmonic theory of Allen and Feldman, in r²SCAN+rVV10 without spin, by our plane-wave PAW DFT code. That relaxed the cell's atoms again at its volume, to 0.003 eV/Å, and found its force constants by perturbation theory, at 500 eV and Γ. They were interpolated to 4×4×4 wavevectors, with the long-ranged forces of the Born charges. A mode's diffusivity sums its couplings to the others by the heat flux, and we gave that sum's delta function a Gaussian's standard deviation of 1.7 meV, which is four spacings of the lower half of the modes. The modes have Bose–Einstein statistics, and the structure is frozen at every temperature. Anharmonicity, the long free paths of sound waves, any electrons' heat and a film's interfaces are left out.", "known_error": "It usually reads low, and it failed its check on films. For about 55 bulk oxide glasses at room temperature, it gave a median 0.8 of the measured value, and 0.65 to 1.1 for eight in ten. About a quarter of those were measured as diffusivities, which we multiplied by our own heat capacities. For 19 oxide and nitride films the median was 0.8 too, but that range was 0.5 to 1.6, and it predicted the changes between one laboratory's films no better than assuming none. In–Zn and In–Ga–Zn oxides read 0.45 to 0.75, and no oxide of Hf or Zr could be checked. Other temperatures are nearly unchecked, and the cold values can be much lower still, as Si₃N₄'s was at 100 K.", "cautions": ["Some of these results are doubtful; see the notes after them."], "at_300_k_w_per_m_k": 0.751, "along_x_y_and_z_at_300_k_w_per_m_k": [0.685, 0.736, 0.831], "by_temperature_w_per_m_k": {"100 K": 0.423, "150 K": 0.55, "200 K": 0.636, "250 K": 0.7, "300 K": 0.751, "400 K": 0.827, "500 K": 0.881, "600 K": 0.919}, "notes_on_the_results": {"cautions": ["In this cell, some interpolated modes away from Γ are imaginary, and are left out."]}}, "dielectric_response": {"method": "Perturbation theory in r²SCAN+rVV10 by our DFT code, on a shifted 2×2×2 mesh, with the ions' part from the harmonic modes at Γ. One soft mode can dominate that part in a cell.", "known_error": "These weren't themselves checked against measurements. In 356 oxide cells both constants were a median 2% above those of a method in VASP, whose static constant erred by about 25% against measured oxides. That one was 1.6 to 1.8 times too high for five of nine films with much La or Zr, and only 0.4 to 0.6 of the four highest measured constants, those of Nb₂O₅, SrTa₂O₆, LaLuO₃ and a bismuth borate.", "electronic_dielectric_constant": 2.61, "static_dielectric_constant": 7.26, "mean_born_charges_e": {"B": 2.19, "Ca": 2.38, "O": -1.66}}, "run_times": ["r²SCAN+rVV10 relaxation, perturbation theory with a field and Allen–Feldman sums in our DFT code (101 atoms): 316 s on 16 vCPUs (AMD EPYC)."]}